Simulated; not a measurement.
{"formula": "PtTe2F", "space_group": "C2/m", "property": "infrared spectrum", "method": {"name": "r²SCAN+rVV10, from the harmonic vibrations at Γ and the Born charges, with the response to a field in r²SCAN", "program": "dft", "known_error": "In our tests of r²SCAN on 200 measured infrared and Raman lines of 41 crystals, half of the frequencies were within 1.6% and nine in ten within 7%, soft ones worst, but no intensity was compared with a measurement."}, "notes": ["By symmetry, the optical modes are 6Ag + 3Bg, seen in Raman spectra alone; and 4Au + 8Bu, seen in infrared spectra alone.", "Only a few kinds of bond are examined in naming a mode's motion, so it may also stretch others.", "The lines are at their harmonic, transverse frequencies. Stability away from Γ wasn't calculated. Intensities are areas, averaged over directions and for a mole of the formula as it's written. A relative one has the largest as 100, and is null where symmetry forbids the line. Brackets give the direction of the field that is absorbed. Only the main shares of the kinetic energy are given.", "The remaining notes are on the crystal's structure and ground state.", "The ground state's two gaps alone don't show whether spin–orbit coupling has inverted the bands.", "Without spin–orbit coupling, a narrow gap in r²SCAN+rVV10 of a compound of Sb, Te, Hg or Tl can be too wide as well as too narrow.", "With spin–orbit coupling a gap in r²SCAN+rVV10 is usually too narrow, unless the bands are inverted, so it needn't be nearer the real one than the gap without."], "caution": "Some of these results are doubtful; see the notes after them.", "structure": {"cell": {"a": 13.099, "b": 3.953, "c": 7.164, "beta": 103.14}, "sites": [["Pt", "2a", 0, 0, 0], ["Pt", "2d", 0, 0.5, 0.5], ["Te", "4i", 0.1018, 0, 0.3736], ["Te", "4i", 0.3902, 0, 0.1065], ["F", "4i", 0.2744, 0, 0.8606]], "relaxed_in": "r²SCAN+rVV10", "starting_structure": "a calculated one from the Alexandria database"}, "values": {"infrared_active_lines": 12, "strongest_line_cm-1": 343, "its_intensity_km_per_mol": 1288, "total_intensity_km_per_mol": 1724, "highest_polar_longitudinal_frequency_cm-1": 420, "lines": [{"frequency_cm-1": 43, "symmetry": "Bu (⊥ b)", "relative_intensity": 0, "raman_active": false, "kinetic_energy": "Pt 52%, Te 46%"}, {"frequency_cm-1": 46, "symmetry": "Au (∥ b)", "relative_intensity": 0, "raman_active": false, "kinetic_energy": "Pt 52%, Te 46%"}, {"frequency_cm-1": 102, "symmetry": "Ag", "relative_intensity": null, "raman_active": true, "kinetic_energy": "Te 83%, F 17%", "motion": "shifts TeF groups"}, {"frequency_cm-1": 105, "symmetry": "Bu (⊥ b)", "relative_intensity": 4, "raman_active": false, "kinetic_energy": "Pt 44%, Te 30%, F 26%", "motion": "stretches Pt–Te"}, {"frequency_cm-1": 120, "symmetry": "Bu (⊥ b)", "relative_intensity": 4, "raman_active": false, "kinetic_energy": "Pt 55%, F 23%, Te 22%"}, {"frequency_cm-1": 123, "symmetry": "Ag", "relative_intensity": null, "raman_active": true, "kinetic_energy": "Te 94%"}, {"frequency_cm-1": 131, "symmetry": "Bg", "relative_intensity": null, "raman_active": true, "kinetic_energy": "Te 99%"}, {"frequency_cm-1": 136, "symmetry": "Bg", "relative_intensity": null, "raman_active": true, "kinetic_energy": "Te 98%"}, {"frequency_cm-1": 142, "symmetry": "Au (∥ b)", "relative_intensity": 7, "raman_active": false, "kinetic_energy": "F 81%, Pt 19%", "motion": "turns TeF groups"}, {"frequency_cm-1": 154, "symmetry": "Ag", "relative_intensity": null, "raman_active": true, "kinetic_energy": "F 77%, Te 23%", "motion": "turns TeF groups"}, {"frequency_cm-1": 154, "symmetry": "Bg", "relative_intensity": null, "raman_active": true, "kinetic_energy": "F 97%", "motion": "turns TeF groups"}, {"frequency_cm-1": 157, "symmetry": "Bu (⊥ b)", "relative_intensity": 5, "raman_active": false, "kinetic_energy": "Te 47%, F 38%, Pt 15%"}, {"frequency_cm-1": 162, "symmetry": "Ag", "relative_intensity": null, "raman_active": true, "kinetic_energy": "Te 95%"}, {"frequency_cm-1": 165, "symmetry": "Bu (⊥ b)", "relative_intensity": 2, "raman_active": false, "kinetic_energy": "Pt 52%, Te 47%", "motion": "stretches Pt–Te"}, {"frequency_cm-1": 175, "symmetry": "Ag", "relative_intensity": null, "raman_active": true, "kinetic_energy": "Te 94%", "motion": "shifts TeF groups"}, {"frequency_cm-1": 182, "symmetry": "Bu (⊥ b)", "relative_intensity": 0, "raman_active": false, "kinetic_energy": "Te 53%, Pt 47%", "motion": "stretches Pt–Te"}, {"frequency_cm-1": 186, "symmetry": "Au (∥ b)", "relative_intensity": 0, "raman_active": false, "kinetic_energy": "Te 55%, Pt 45%", "motion": "stretches Pt–Te"}, {"frequency_cm-1": 191, "symmetry": "Au (∥ b)", "relative_intensity": 3, "raman_active": false, "kinetic_energy": "Te 44%, Pt 43%", "motion": "stretches Pt–Te"}, {"frequency_cm-1": 196, "symmetry": "Bu (⊥ b)", "relative_intensity": 8, "raman_active": false, "kinetic_energy": "Pt 50%, Te 36%", "motion": "stretches Pt–Te"}, {"frequency_cm-1": 343, "symmetry": "Bu (⊥ b)", "relative_intensity": 100, "raman_active": false, "kinetic_energy": "F 88%", "motion": "stretches Te–F"}, {"frequency_cm-1": 383, "symmetry": "Ag", "relative_intensity": null, "raman_active": true, "kinetic_energy": "F 89%", "motion": "stretches Te–F"}]}, "ground_state": {"method": "r²SCAN+rVV10", "program": "dft", "energy_above_hull_meV_per_atom": 94, "magnetic_order": "none"}, "notes_on_the_results": {"notes": ["The Born charges, as means over directions and each element's atoms, are −0.46 for Pt, 1.56 for Te and −2.66 for F. A line's dipole needn't follow from the mean Born charges, since their principal values run from −2.60 to 1.11 for Pt, from 0.12 to 5.77 for Te and from −4.69 to −1.54 for F.", "Spin–orbit coupling more than halves the gap in r²SCAN+rVV10, so these values, which leave it out, may be far off."]}, "run_times": {"this_property": ["r²SCAN+rVV10 finite-difference Γ-point phonons with their ground state (8 atoms, 225 k-points): 2.6 min on 16 vCPUs (Intel Xeon).", "r²SCAN DFPT permittivity and Born charges with their ground state (8 atoms, 225 k-points, 675-point k-mesh for the density and further k-points of its own for the field's response): 3.7 min on 16 vCPUs (Intel Xeon).", "Together these used 1.7 vCPU-hours."]}}